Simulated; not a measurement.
{"formula": "LiYCoF6", "space_group": "P4_2nm", "property": "refractive index and optical absorption", "method": {"name": "r²SCAN+U by independent particles, moved to HSE06's gap, without excitons, local fields, phonons or spin–orbit coupling", "program": "dft", "known_error": "We have no test on magnets, and in our tests on 54 other crystals with direct gaps over 1.2 eV, it missed the refractive index measured below the gap by 3% on average."}, "notes": ["In a magnet one shift for all transitions is crude, and those within an ion's own shell, which colour many such crystals, are missing.", "The onsets share the error of HSE06's gap. In our tests on 44 magnetic insulators of 3d metals, HSE06 missed the measured gap, mostly an edge of absorption, by 0.7 eV on average, and was usually too wide.", "Coordinates of k are in the reciprocal axes of the conventional cell.", "The remaining notes are on the crystal's structure and ground state.", "In our tests on five chlorides and bromides, the gap in r²SCAN with a U was up to 1.5 eV too narrow. We have tested no fluoride, whose gap may be several eV too narrow.", "r²SCAN+U can choose the wrong magnetic order, or give one to a crystal that really has none."], "caution": "The crystal's structure or ground state is in some doubt; see the notes after the results.", "structure": {"cell": {"a": 4.859, "c": 9.687}, "sites": [["Li", "2a", 0, 0, 0], ["Y", "2a", 0, 0, 0.3365], ["Co", "2a", 0, 0, 0.6695], ["F", "4c", 0.1848, 0.1848, 0.8358], ["F", "4c", 0.2013, 0.2013, 0.5108], ["F", "4c", 0.2052, 0.2052, 0.165]], "relaxed_in": "r²SCAN+U (U = 2.3 eV on Co)", "starting_structure": "a calculated one from the Alexandria database"}, "values": {"refractive_index_at_long_wavelengths": 1.48, "electronic_permittivity": 2.18, "refractive_index_at_589_nm": 1.49, "refractive_index_at_589_nm_by_polarisation": {"across c": 1.48, "along c": 1.5}, "birefringence_at_long_wavelengths": 0.026, "birefringence_at_589_nm": 0.027, "abbe_number": 85, "onset_of_direct_absorption_at_1_per_μm_eV": 7.71, "onset_above_band_gap_eV": 2.46, "onset_of_direct_absorption_at_10_per_μm_eV": 7.95, "direct_absorption_at_589_nm_per_μm": 0, "efficiency_of_an_ideal_solar_cell_0.5_μm_thick_by_direct_absorption_percent": 0.0}, "ground_state": {"method": "r²SCAN+U", "program": "dft", "energy_above_hull_meV_per_atom": 82, "magnetic_order": "ferromagnetic", "kind_of_order_is_decided_in_this_method": false}, "notes_on_the_results": {"notes": ["Every transition is moved up by 1.16 eV, which makes the least direct gap 5.26 eV, as in HSE06. That is also its band gap, to within 0.02 eV.", "The transition across r²SCAN+U's least direct gap, at a point near k = (0.17, 0, 0), is forbidden or nearly so: its Kane energy 2|p|²/m is under 0.01 eV. No transition at that point up to 3.0 eV higher has a mean Kane energy of 1 eV.", "Direct absorption that is under 1 per μm, but can still matter in a thick piece, begins at the least direct gap of 5.26 eV.", "Some polarisation reaches 1 per μm at 7.58 eV, and at 7.78 eV all of them do, a spread of 0.20 eV. By axis, it is first reached at 7.78 eV across c and 7.58 eV along c.", "Up to 12 eV, the mean ε₂, smoothed by 0.1 eV, has peaks of 0.40 at 8.1 eV and 2.4 at 10.9 eV.", "The remaining notes are on the crystal's structure and ground state.", "The magnetic order is undecided, since the lowest states are too close to rank with confidence."]}, "run_times": {"this_property": ["HSE06 single point with band energies (18 atoms, 32 k-points, bands at 2 k-points, spin-polarised): 25 s on 16 vCPUs (AMD EPYC).", "r²SCAN+U single point with independent-particle optics (18 atoms, 192 k-points, 48-point k-mesh for the optics, 147 bands, k·p interpolation between the k-points, spin-polarised): 48 s on 16 vCPUs (Intel Xeon).", "r²SCAN+U single point with independent-particle optics (18 atoms, 192 k-points, 1 k-point for the optics, 51 empty bands, spin-polarised): 42 s on 16 vCPUs (Intel Xeon).", "Together these used 31 vCPU-minutes."]}}